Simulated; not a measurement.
{"formula": "In3MoO7", "space_group": "P2_1", "property": "infrared spectrum", "method": {"name": "r²SCAN+U (U = 2.7 eV on Mo), from the harmonic vibrations at Γ and the Born charges, with those charges from Berry phases, and with the electronic permittivity in HSE06", "program": "dft", "known_error": "In our tests of r²SCAN on 200 measured infrared and Raman lines of 41 crystals, half of the frequencies were within 1.6% and nine in ten within 7%, soft ones worst, but no intensity was compared with a measurement; none of those tests was on a magnet."}, "notes": ["In our tests HSE06's electronic permittivity was 5% below the measured one in MnO, and 7 to 25% below PBEsol+U's in four oxides.", "By symmetry, the optical modes are 32A + 31B, seen in both Raman and infrared spectra.", "Only a few kinds of bond are examined in naming a mode's motion, so it may also stretch others.", "The magnetic order has less symmetry than the atoms, and the modes are averaged over its domains, so any splitting that it causes is left out.", "The lines are at their harmonic, transverse frequencies. Stability away from Γ wasn't calculated. Intensities are areas, averaged over directions and for a mole of the formula as it's written. A relative one has the largest as 100. Brackets give the direction of the field that is absorbed. Only the main shares of the kinetic energy are given.", "The remaining notes are on the crystal's structure and ground state.", "The gap in r²SCAN+U may be too narrow, but a U on Mo or W can also open a gap in a crystal that is really a metal.", "r²SCAN+U can choose the wrong magnetic order, or give one to a crystal that really has none.", "A U can give moments to a compound with one d electron that really has none, as it does the metal SrVO₃, and VO₂, whose ions really pair.", "With a U, an order of the d orbitals can distort a crystal far more than it really does."], "caution": "The crystal's structure or ground state is in some doubt; see the notes after the results.", "values": {"infrared_active_lines": 63, "strongest_line_cm-1": 668, "its_intensity_km_per_mol": 1111, "total_intensity_km_per_mol": 11800, "highest_polar_longitudinal_frequency_cm-1": 907, "lines": [{"frequency_cm-1": 50, "symmetry": "A (∥ b)", "relative_intensity": 8, "raman_active": true, "kinetic_energy": "In 51%, O 39%"}, {"frequency_cm-1": 78, "symmetry": "B (⊥ b)", "relative_intensity": 32, "raman_active": true, "kinetic_energy": "In 58%, O 42%"}, {"frequency_cm-1": 86, "symmetry": "A (∥ b)", "relative_intensity": 10, "raman_active": true, "kinetic_energy": "In 71%, O 25%"}, {"frequency_cm-1": 97, "symmetry": "B (⊥ b)", "relative_intensity": 6, "raman_active": true, "kinetic_energy": "In 74%, Mo 18%"}, {"frequency_cm-1": 101, "symmetry": "A (∥ b)", "relative_intensity": 0, "raman_active": true, "kinetic_energy": "In 70%, O 19%"}, {"frequency_cm-1": 103, "symmetry": "B (⊥ b)", "relative_intensity": 24, "raman_active": true, "kinetic_energy": "In 67%, O 17%, Mo 15%"}, {"frequency_cm-1": 111, "symmetry": "A (∥ b)", "relative_intensity": 0, "raman_active": true, "kinetic_energy": "In 89%"}, {"frequency_cm-1": 117, "symmetry": "A (∥ b)", "relative_intensity": 1, "raman_active": true, "kinetic_energy": "In 72%, O 18%"}, {"frequency_cm-1": 123, "symmetry": "A (∥ b)", "relative_intensity": 2, "raman_active": true, "kinetic_energy": "In 51%, Mo 31%, O 17%"}, {"frequency_cm-1": 134, "symmetry": "B (⊥ b)", "relative_intensity": 9, "raman_active": true, "kinetic_energy": "In 53%, O 41%"}, {"frequency_cm-1": 141, "symmetry": "A (∥ b)", "relative_intensity": 0, "raman_active": true, "kinetic_energy": "In 79%"}, {"frequency_cm-1": 148, "symmetry": "A (∥ b)", "relative_intensity": 3, "raman_active": true, "kinetic_energy": "In 74%, O 15%"}, {"frequency_cm-1": 152, "symmetry": "A (∥ b)", "relative_intensity": 0, "raman_active": true, "kinetic_energy": "In 66%, O 26%"}, {"frequency_cm-1": 158, "symmetry": "A (∥ b)", "relative_intensity": 0, "raman_active": true, "kinetic_energy": "O 56%, In 23%, Mo 21%"}, {"frequency_cm-1": 160, "symmetry": "B (⊥ b)", "relative_intensity": 22, "raman_active": true, "kinetic_energy": "In 60%, O 32%"}, {"frequency_cm-1": 172, "symmetry": "B (⊥ b)", "relative_intensity": 23, "raman_active": true, "kinetic_energy": "In 68%, O 26%"}, {"frequency_cm-1": 176, "symmetry": "B (⊥ b)", "relative_intensity": 24, "raman_active": true, "kinetic_energy": "In 81%, O 17%"}, {"frequency_cm-1": 187, "symmetry": "A (∥ b)", "relative_intensity": 3, "raman_active": true, "kinetic_energy": "O 51%, In 33%, Mo 16%"}, {"frequency_cm-1": 191, "symmetry": "B (⊥ b)", "relative_intensity": 20, "raman_active": true, "kinetic_energy": "O 52%, In 44%"}, {"frequency_cm-1": 191, "symmetry": "A (∥ b)", "relative_intensity": 1, "raman_active": true, "kinetic_energy": "In 78%, O 18%"}, {"frequency_cm-1": 194, "symmetry": "B (⊥ b)", "relative_intensity": 29, "raman_active": true, "kinetic_energy": "O 52%, In 41%"}, {"frequency_cm-1": 199, "symmetry": "A (∥ b)", "relative_intensity": 0, "raman_active": true, "kinetic_energy": "O 76%, In 18%"}, {"frequency_cm-1": 213, "symmetry": "B (⊥ b)", "relative_intensity": 5, "raman_active": true, "kinetic_energy": "O 45%, In 44%"}, {"frequency_cm-1": 222, "symmetry": "A (∥ b)", "relative_intensity": 4, "raman_active": true, "kinetic_energy": "O 45%, Mo 44%"}, {"frequency_cm-1": 233, "symmetry": "B (⊥ b)", "relative_intensity": 15, "raman_active": true, "kinetic_energy": "In 71%, O 25%"}, {"frequency_cm-1": 248, "symmetry": "B (⊥ b)", "relative_intensity": 18, "raman_active": true, "kinetic_energy": "O 48%, Mo 29%, In 23%"}, {"frequency_cm-1": 260, "symmetry": "A (∥ b)", "relative_intensity": 3, "raman_active": true, "kinetic_energy": "O 72%, Mo 18%"}, {"frequency_cm-1": 271, "symmetry": "B (⊥ b)", "relative_intensity": 4, "raman_active": true, "kinetic_energy": "Mo 50%, O 35%"}, {"frequency_cm-1": 272, "symmetry": "B (⊥ b)", "relative_intensity": 2, "raman_active": true, "kinetic_energy": "O 88%"}, {"frequency_cm-1": 286, "symmetry": "A (∥ b)", "relative_intensity": 60, "raman_active": true, "kinetic_energy": "O 75%, Mo 21%"}, {"frequency_cm-1": 288, "symmetry": "A (∥ b)", "relative_intensity": 70, "raman_active": true, "kinetic_energy": "O 81%"}, {"frequency_cm-1": 300, "symmetry": "B (⊥ b)", "relative_intensity": 15, "raman_active": true, "kinetic_energy": "O 85%"}, {"frequency_cm-1": 310, "symmetry": "A (∥ b)", "relative_intensity": 15, "raman_active": true, "kinetic_energy": "O 96%"}, {"frequency_cm-1": 311, "symmetry": "B (⊥ b)", "relative_intensity": 59, "raman_active": true, "kinetic_energy": "O 80%"}, {"frequency_cm-1": 318, "symmetry": "B (⊥ b)", "relative_intensity": 18, "raman_active": true, "kinetic_energy": "O 92%"}, {"frequency_cm-1": 325, "symmetry": "A (∥ b)", "relative_intensity": 6, "raman_active": true, "kinetic_energy": "O 87%"}, {"frequency_cm-1": 346, "symmetry": "A (∥ b)", "relative_intensity": 2, "raman_active": true, "kinetic_energy": "O 86%"}, {"frequency_cm-1": 347, "symmetry": "B (⊥ b)", "relative_intensity": 12, "raman_active": true, "kinetic_energy": "O 84%"}, {"frequency_cm-1": 371, "symmetry": "A (∥ b)", "relative_intensity": 0, "raman_active": true, "kinetic_energy": "O 92%"}, {"frequency_cm-1": 373, "symmetry": "B (⊥ b)", "relative_intensity": 21, "raman_active": true, "kinetic_energy": "O 92%"}, {"frequency_cm-1": 389, "symmetry": "A (∥ b)", "relative_intensity": 0, "raman_active": true, "kinetic_energy": "O 98%"}, {"frequency_cm-1": 396, "symmetry": "B (⊥ b)", "relative_intensity": 45, "raman_active": true, "kinetic_energy": "O 80%"}, {"frequency_cm-1": 404, "symmetry": "B (⊥ b)", "relative_intensity": 11, "raman_active": true, "kinetic_energy": "O 93%"}, {"frequency_cm-1": 423, "symmetry": "A (∥ b)", "relative_intensity": 7, "raman_active": true, "kinetic_energy": "O 96%"}, {"frequency_cm-1": 431, "symmetry": "B (⊥ b)", "relative_intensity": 38, "raman_active": true, "kinetic_energy": "O 92%"}, {"frequency_cm-1": 444, "symmetry": "B (⊥ b)", "relative_intensity": 61, "raman_active": true, "kinetic_energy": "O 82%, Mo 15%"}, {"frequency_cm-1": 453, "symmetry": "A (∥ b)", "relative_intensity": 3, "raman_active": true, "kinetic_energy": "O 98%"}, {"frequency_cm-1": 463, "symmetry": "B (⊥ b)", "relative_intensity": 5, "raman_active": true, "kinetic_energy": "O 95%"}, {"frequency_cm-1": 480, "symmetry": "A (∥ b)", "relative_intensity": 1, "raman_active": true, "kinetic_energy": "O 99%"}, {"frequency_cm-1": 498, "symmetry": "A (∥ b)", "relative_intensity": 24, "raman_active": true, "kinetic_energy": "O 97%", "motion": "stretches Mo–O"}, {"frequency_cm-1": 526, "symmetry": "B (⊥ b)", "relative_intensity": 14, "raman_active": true, "kinetic_energy": "O 96%"}, {"frequency_cm-1": 526, "symmetry": "A (∥ b)", "relative_intensity": 1, "raman_active": true, "kinetic_energy": "O 95%"}, {"frequency_cm-1": 536, "symmetry": "B (⊥ b)", "relative_intensity": 42, "raman_active": true, "kinetic_energy": "O 82%, Mo 16%"}, {"frequency_cm-1": 537, "symmetry": "A (∥ b)", "relative_intensity": 0, "raman_active": true, "kinetic_energy": "O 99%"}, {"frequency_cm-1": 569, "symmetry": "B (⊥ b)", "relative_intensity": 11, "raman_active": true, "kinetic_energy": "O 96%", "motion": "stretches Mo–O"}, {"frequency_cm-1": 592, "symmetry": "B (⊥ b)", "relative_intensity": 19, "raman_active": true, "kinetic_energy": "O 97%", "motion": "stretches Mo–O"}, {"frequency_cm-1": 594, "symmetry": "A (∥ b)", "relative_intensity": 55, "raman_active": true, "kinetic_energy": "O 88%", "motion": "stretches Mo–O"}, {"frequency_cm-1": 637, "symmetry": "A (∥ b)", "relative_intensity": 0, "raman_active": true, "kinetic_energy": "O 99%", "motion": "stretches Mo–O"}, {"frequency_cm-1": 668, "symmetry": "B (⊥ b)", "relative_intensity": 100, "raman_active": true, "kinetic_energy": "O 93%", "motion": "stretches Mo–O"}, {"frequency_cm-1": 697, "symmetry": "A (∥ b)", "relative_intensity": 38, "raman_active": true, "kinetic_energy": "O 95%", "motion": "stretches Mo–O"}, {"frequency_cm-1": 761, "symmetry": "B (⊥ b)", "relative_intensity": 27, "raman_active": true, "kinetic_energy": "O 97%", "motion": "stretches Mo–O"}, {"frequency_cm-1": 874, "symmetry": "A (∥ b)", "relative_intensity": 2, "raman_active": true, "kinetic_energy": "O 99%", "motion": "stretches Mo–O"}, {"frequency_cm-1": 894, "symmetry": "B (⊥ b)", "relative_intensity": 10, "raman_active": true, "kinetic_energy": "O 99%", "motion": "stretches Mo–O"}]}, "structure": {"cell": {"a": 6.093, "b": 7.248, "c": 6.379, "beta": 108.63}, "sites": [["In", "2a", 0.0024, 0, 0.0234], ["In", "2a", 0.4616, 0.9893, 0.5022], ["In", "2a", 0.488, 0.25, 0.9779], ["Mo", "2a", 0.0016, 0.7556, 0.5032], ["O", "2a", 0.0684, 0.0001, 0.4133], ["O", "2a", 0.1045, 0.2291, 0.8473], ["O", "2a", 0.1137, 0.7788, 0.8334], ["O", "2a", 0.2871, 0.6898, 0.4997], ["O", "2a", 0.3188, 0.2743, 0.5548], ["O", "2a", 0.3809, 0.0032, 0.1576], ["O", "2a", 0.3875, 0.4919, 0.1466]], "relaxed_in": "r²SCAN+U (U = 2.7 eV on Mo)", "starting_structure": "a calculated one from the Alexandria database"}, "ground_state": {"method": "r²SCAN+U", "program": "dft", "energy_above_hull_meV_per_atom": 81, "magnetic_order": "ferromagnetic", "kind_of_order_is_decided_in_this_method": false}, "notes_on_the_results": {"notes": ["The Born charges, as means over directions and each element's atoms, are 3.66 for In, 6.51 for Mo and −2.50 for O. A line's dipole needn't follow from the mean Born charges, since their principal values run from 2.98 to 4.74 for In, from 5.08 to 7.62 for Mo and from −4.78 to −1.34 for O.", "The remaining notes are on the crystal's structure and ground state.", "The crystal's relaxation began in space group C222_1 with 22 atoms in the primitive cell, and didn't keep that symmetry.", "The magnetic order is undecided, since an order that lay near or below parallel spins in rougher runs has no final run on this structure."]}, "run_times": {"this_property": ["r²SCAN+U finite-difference Γ-point phonons with their ground state (22 atoms, 60 k-points, spin-polarised): 75 min on 16 vCPUs (Intel Xeon).", "r²SCAN+U single point with Berry-phase polarisation, 133 runs (22 atoms, 100 k-points, spin-polarised): 28 to 77 s each on 16 vCPUs, summing to 1.9 h.", "HSE06 single point (22 atoms, 3×3×3 k-mesh, spin-polarised): 9.9 min on 16 vCPUs (Intel Xeon).", "HSE06 DFPT permittivity and Born charges with their ground state (22 atoms, 3×3×3 k-mesh, further k-points of its own for the field's response, spin-polarised): 12 min on 32 vCPUs (Intel Xeon).", "Together these used 59 vCPU-hours."]}}